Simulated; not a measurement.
{"formula": "Cs3Bi2Br9", "space_group": "P-3m1", "property": "relaxed structure and ground state", "method": {"name": "r²SCAN+D3", "program": "dft", "in_general": "The crystal is relaxed with density functional theory in a plane-wave PAW code, using r²SCAN+D3, with spin. That is r²SCAN, a meta-GGA functional, with the D3(BJ) correction for dispersion forces. DFT starts from a learned potential's guess (PET-MAD or PET-OMat) where that lies near the starting structure, and from the starting structure too where the guess goes far. A few collinear magnetic orders are tried wherever a moment survives, and the relaxation keeps the starting symmetry unless such an order lowers it. All this is at 0 K, for perfectly ordered crystals, without zero-point energy, spin–orbit coupling or a Hubbard U. D3 adds an attraction between pairs of atoms, whose strength goes by their elements and their numbers of neighbours. It is used with Becke–Johnson damping and without its three-body term. D4 has one, but its pair terms differ too, since they depend on charges and have other fitted numbers. In the binding between layers, chains or molecules, that difference outweighed the triples in about half of 38 crystals that we compared. For some elements the pairs' strength can change abruptly with the number of neighbours, which put steps of up to 75 meV per atom in the energies of their measured crystals as we scaled the cells. Such steps turned up with Cr, Mn, Fe, Co, Ni, Ge, Mo, Tc, Ru, Pd, In, Sn, W, Re, Tl and Pb, though seldom with some of them.", "caveats": ["Spin–orbit coupling, which is left out, may narrow this gap. In our tests on 266 insulators with bismuth, pooled over methods from PBE and r²SCAN to hybrids and G₀W₀, it took 0.45 eV off the gap in the median, and up to 1.7."]}, "structure": {"cell": {"a": 7.939, "c": 9.844}, "sites": [["Cs", "1a", 0, 0, 0], ["Cs", "2d", "1/3", "2/3", 0.3364], ["Bi", "2d", "1/3", "2/3", 0.8079], ["Br", "3e", 0.5, 0, 0], ["Br", "6i", 0.1649, 0.8351, 0.6603]], "relaxed_in": "r²SCAN+D3", "starting_structure": "a measured one from the Crystallography Open Database", "before_relaxation": {"space_group": "P-3m1", "cell": {"a": 7.972, "c": 9.867}, "sites": [["Cs", "1a", 0, 0, 0], ["Cs", "2d", "1/3", "2/3", 0.3331], ["Bi", "2d", "1/3", "2/3", 0.8082], ["Br", "3e", 0.5, 0, 0], ["Br", "6i", 0.1676, 0.8324, 0.6606]]}}, "values": {"volume_Å3_per_atom": 38.38, "density_g_per_cm3": 4.75, "formation_energy_eV_per_atom": -1.428, "band_gap_eV": 2.81, "least_direct_gap_eV": 2.83, "magnetic_order": "none"}, "measured": ["Measured at an unlisted temperature: a = 7.972 Å and c = 9.867 Å (Lazarini, Acta Crystallographica B 33, 2961, 1977; COD 2106376). The relaxed volume is 1.1% smaller. In the measured cell, the relaxed fractional coordinates put every atom within 0.04 Å of its measured place."], "notes_on_the_results": {"notes": ["Relaxed Cs₃Bi₂Br₉: space group P-3m1, 14 atoms in the primitive cell, 38.38 Å³ per atom, 4.75 g/cm³", "Neighbours: Cs1 has 12 Br (6 at 3.97 and 6 at 4.04 Å) [CsBr₁₂ cuboctahedron]. Cs2 has 12 Br (3 at 3.94, 6 at 3.97 and 3 at 4.03 Å) [CsBr₁₂ cuboctahedron]. Bi has 6 Br (3 at 2.73 and 3 at 2.97 Å) [BiBr₆ octahedron, angles 84 to 94°]. Br1 has 2 Bi at 2.97 Å (180° apart) and 4 Cs (2 at 3.97 and 2 at 4.03 Å). Br2 has 1 Bi at 2.73 Å and 4 Cs (1 at 3.94, 2 at 3.97 and 1 at 4.04 Å).", "Formation energy: −1.428 eV per atom, from bcc Cs (space group Im-3m), rhombohedral Bi (space group R-3m) and solid Br₂ (space group Cmce).", "Magnetism: no moments survive from a start with parallel spins.", "Band gap (r²SCAN+D3): 2.81 eV, indirect, from a point near k = (0.09, 0.09, 0) to Γ. At their nearest, the two edges' k-points lie 0.14 Å⁻¹ apart. The least direct gap is 2.83 eV, at Γ. Spin–orbit coupling, which is left out, may narrow this gap. In our tests on 266 insulators with bismuth, pooled over methods from PBE and r²SCAN to hybrids and G₀W₀, it took 0.45 eV off the gap in the median, and up to 1.7. Here k is in the reciprocal axes of the conventional cell."]}, "run_times": {"this_calculation": ["r²SCAN+D3 single point (14 atoms, 18 k-points, spin-polarised): 22 s on 4 vCPUs (AMD EPYC).", "r²SCAN+D3 relaxation (14 atoms, 18 k-points, 7 steps): 20 s on 4 vCPUs (AMD EPYC).", "r²SCAN+D3 relaxation (14 atoms, 100 k-points, 2 steps): 6 s on 16 vCPUs (AMD EPYC).", "r²SCAN+D3 single point with band energies (14 atoms, 18 k-points, bands at 45 k-points): 22 s on 16 vCPUs (AMD EPYC).", "r²SCAN+D3 single point with band energies (14 atoms, 18 k-points, bands at 15 k-points): 9 s on 4 vCPUs (AMD EPYC).", "s-dftd3, D3 dispersion energies at several volumes (14 atoms): 1 s on 4 vCPUs (Intel Xeon).", "Together these used 11 vCPU-minutes."]}}